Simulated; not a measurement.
{"formula": "PtAuInTe3", "space_group": "Cmcm", "property": "band gap", "method": {"name": "HSE06, without phonons or spin–orbit coupling, but for the values that name the coupling", "program": "dft", "known_error": "In our tests HSE06 closed several narrow gaps, of up to 0.3 eV, and an optical one of 0.75 eV. A zero can also be false where the real crystal has a lower symmetry."}, "notes": ["The calculation keeps the crystal's symmetry, so it could miss a gap that needs orbitals or charges to order, or atoms to pair."], "structure": {"cell": {"a": 4.057, "b": 12.733, "c": 11.588}, "sites": [["Pt", "4a", 0, 0, 0], ["Au", "4c", 0, 0.3419, 0.25], ["In", "4c", 0, 0.6912, 0.25], ["Te", "4c", 0, 0.0142, 0.25], ["Te", "8f", 0, 0.3642, 0.0146]], "relaxed_in": "r²SCAN+rVV10", "starting_structure": "a calculated one from the Open Quantum Materials Database"}, "values": {"band_gap_eV": 0.0, "band_gap_with_spin_orbit_eV": 0.0}, "ground_state": {"method": "r²SCAN+rVV10", "program": "dft", "energy_above_hull_meV_per_atom": 76, "band_gap_eV": 0.0, "band_gap_with_spin_orbit_eV": 0.0, "magnetic_order": "none"}, "notes_on_the_results": {"notes": ["When HSE06 is made self-consistent with spin–orbit coupling, there is still no gap."]}, "run_times": {"this_property": ["HSE06 single point with band energies (12 atoms, 81 k-points, bands at 9 k-points): 93 s on 16 vCPUs (Intel Xeon).", "HSE06 single point (12 atoms, 81 k-points): 76 s on 16 vCPUs (Intel Xeon).", "r²SCAN+SOC single point with band energies (12 atoms, 96 k-points, with a search for the band edges over many further k-points): 29 s on 16 vCPUs (AMD EPYC).", "HSE06+SOC single point with band energies (12 atoms, 81 k-points, bands at 3 k-points): 17 min on 16 vCPUs (Intel Xeon).", "r²SCAN single point, 2 runs (12 atoms): 14 s (40 k-points) and 51 s (288 k-points) on 4 vCPUs (Intel Xeon).", "r²SCAN single point with band energies (12 atoms, 180 k-points, bands at 160 k-points): 13 s on 16 vCPUs (AMD EPYC).", "Together these used 5.5 vCPU-hours."]}}